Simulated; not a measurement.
{"formula": "RbCl", "space_group": "Fm-3m", "property": "the electronic and static permittivities, Born charges and optical vibrations at Γ", "method": {"name": "the dielectric response, starting from the crystal as relaxed in r²SCAN+D3", "program": "our DFT code", "run_in": "r²SCAN+D3", "as_run": ["Our DFT code calculated the response to a field and the vibrations at Γ by perturbation theory in r²SCAN+D3, for the relaxed crystal."], "by_quantity": ["birefringence: r²SCAN+D3, of the electrons alone, at long wavelengths; in size", "refractive index: r²SCAN+D3, of the electrons alone, at long wavelengths"], "in_general": "Perturbation theory gives the electronic permittivity and, except in most magnets, the Born charges. Where it can't take the ground state's functional, another stands in. Harmonic vibrations give the ions' part. Against measurements, r²SCAN's electronic permittivity was typically 5% off (HSE06's 2%), at worst 31% high or 66% low, and the top frequency 3%. Across 120 crystals, r²SCAN's static permittivity was typically 4% off below 20, and 21% above. Our DFT code gives the electrons' response and force constants. A repeat uses VASP. Our own scripts take slopes where runs give only forces or Berry phases, impose symmetry and sum rules, find the modes, and apply Gonze and Lee's formulas."}, "notes": ["Our DFT code calculated the response to a field and the vibrations at Γ by perturbation theory in r²SCAN+D3, for the relaxed crystal."], "structure": {"cell": {"a": 6.562}, "sites": [["Rb", "4a", 0, 0, 0], ["Cl", "4b", 0.5, 0.5, 0.5]], "relaxed_in": "r²SCAN+D3", "starting_structure": "a measured one from the Crystallography Open Database"}, "values": {"electronic_permittivity": 2.27, "static_permittivity": 4.6, "refractive_index": 1.506, "birefringence": 0, "lowest_optical_vibration_at_Γ_in_cm⁻¹": 124, "highest_vibration_at_Γ_without_the_longitudinal_shift_in_cm⁻¹": 124, "highest_vibration_at_Γ_with_the_longitudinal_shift_in_cm⁻¹": 178}, "notes_on_the_results": {"notes": ["Electronic permittivity ε∞, with the ions held: 2.27. Well below the gap and above the vibrations, the mean gives a refractive index of 1.506.", "Born charges in e, as means over directions: Rb +1.15, Cl −1.15.", "Static permittivity, with the ions free and the cell held: 4.63. The ions' part comes from the vibration at 124 cm⁻¹, whose kinetic energy is 71% Cl and 29% Rb.", "Optical vibrations at Γ, without the longitudinal shift, in cm⁻¹: 124* (×3). Those marked * are infrared-active. With the field that a long polar wave brings, the highest frequency in any direction is 178 cm⁻¹."]}, "run_times": {"this_calculation": ["Our DFT code, r²SCAN+D3 DFPT Γ-point phonons, permittivity and Born charges with their ground state (2 atoms, 5×5×5 k-mesh): 5 s on 4 vCPUs (Intel Xeon)."]}}